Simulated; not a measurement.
{"molecule": "RhOCl2", "what": "The cross section and rate for the ionisation of dichlorooxorhodium by electrons, with its polarisability, in the gas", "formula": "Cl2ORh", "about": "Each species is calculated as one molecule in vacuum, in its lowest form found. Molecules are chosen to fill series, and some have never been made.", "series": ["The ions of MOCl2, in the gas", "The ions of Rh(O)X2, in the gas", "The ions of RhOClₙ, in the gas"], "method": {"structure": "The lowest form found of the neutral, a doublet, from starts that the learned potential OrbMol-v2 proposed. It was relaxed in ωB97X-D3(BJ), in PySCF.", "cross_section": "The binary-encounter-Bethe (BEB) model of Kim and Rudd (Phys. Rev. A 50, 3954), a formula with no fitted constant, on the binding and kinetic energies of Hartree–Fock orbitals from PySCF 2.15.1. Those are in def2-TZVP. The level with the largest share (85%) of the orbital that ωB97X-D3(BJ)'s ion lacks is moved to ωB97M-V's vertical ionisation energy, as is any that lies above that, and the others keep Hartree–Fock's energies, which are often too deep. The rates depend strongly on those levels, so they're rougher than the peak. It's the total over all the ions that a collision gives, but leaves out excitation followed by autoionisation. Orbitals of like energies are listed together. Atoms beyond Ne have that basis uncontracted, and SBKJC core potentials, after Huo and Kim (Chem. Phys. Lett. 319, 576). Ionisation from those cores is left out.", "on_G₀W₀'s_levels": "The same sum, on ωB97X-D3(BJ)'s orbitals in that basis, with their binding energies from PySCF's G₀W₀ (density-fitted, by analytic continuation), and with no level moved. Each estimates a band of the photoelectron spectrum, without spin–orbit coupling, though beyond about 20 eV a real band often breaks up into satellites. Levels that DFT puts deeper than 40 eV only keep DFT's energies, and are marked so. A level's make-up is Löwdin's, in the free atoms' orbitals. Each spin has levels of its own, which only roughly stand for the ion's multiplets.", "dipole_and_polarisability": "ωB97M-V without its VV10 term, in PySCF, with all electrons in x2c-TZVPPall and diffuse functions. The polarisability is the electronic part alone, from the dipole in small static fields."}, "checks_against_measurements": ["On 1 measured peak cross section of a transition metal's compound, BEB on Hartree–Fock's levels is off by 0.30 Å² (2.0%), but that is too few to judge. BEB on G₀W₀'s levels is off by 9.7%.", "The rates, and the cross sections away from the peak, aren't checked.", "On 23 measured first photoelectron bands of transition metals' compounds (mostly closed shells), G₀W₀ is off by a mean of 0.25 eV (2.6%) and at most 0.7 eV, which passes the limit of 5% that was set beforehand. Their deeper levels aren't checked.", "On 16 measured polarisabilities (of hydrides, halides, three metallocenes and OsO4), ωB97M-V is off by a mean of 0.31 Å³ (3.6%), which passes the limit of 6% that was set beforehand, as do its trends. It had no case like this one, so this counts as unchecked."], "vertical_ionisation_energy_eV": {"ωB97M-V": 10.72, "PBE0-D3(BJ)": 10.42, "r²SCAN-D4": 10.08, "B2GP-PLYP-D3(BJ)": 10.53, "CCSD(T)": 10.48}, "Hartree–Fock_orbitals_[binding_eV,kinetic_eV,electrons]": [[11.9, 38.8, 1, "moved to the ionisation energy"], [12.0, 39.1, 1], [12.4, 43.4, 2], [12.6, 27.7, 1], [12.6, 36.5, 1], [12.8, 25.7, 2], [13.6, 26.4, 2], [14.0, 36.1, 1], [14.4, 36.5, 1], [15.5, 73.4, 1], [16.0, 60.8, 2], [16.2, 64.8, 1], [16.5, 56.3, 1], [16.8, 56.7, 1], [18.4, 63.8, 2], [19.5, 61.4, 1], [19.9, 71.7, 1], [21.9, 67.8, 1], [29.6, 16.1, 4], [35.1, 81.8, 1], [39.4, 87.7, 1], [68.7, 65.6, 4], [70.0, 64.5, 2], [106.7, 43.5, 2], [563.8, 794.6, 2]], "BEB_cross_section_Å²": {"12 eV": 0.0642, "15 eV": 1.01, "20 eV": 3.35, "30 eV": 6.89, "50 eV": 10.1, "70 eV": 10.9, "100 eV": 10.9, "200 eV": 8.99, "500 eV": 5.46, "1000 eV": 3.36}, "its_peak": {"eV": 82, "Å²": 11.0}, "BEB_rate_coefficient_for_Maxwellian_electrons_m³_per_s": {"kT = 2 eV": {"value": 1.3e-16, "with_the_methods'_highest_and_lowest_ionisation_energies": [1.3e-16, 1.5e-16]}, "kT = 3 eV": {"value": 1.4e-15, "with_the_methods'_highest_and_lowest_ionisation_energies": [1.4e-15, 1.5e-15]}, "kT = 5 eV": {"value": 1.1e-14, "with_the_methods'_highest_and_lowest_ionisation_energies": [1.1e-14, 1.2e-14]}, "kT = 10 eV": {"value": 6.8e-14, "with_the_methods'_highest_and_lowest_ionisation_energies": [6.8e-14, 6.9e-14]}}, "on_G₀W₀'s_levels": {"G₀W₀_levels_[binding_eV,kinetic_eV,electrons,make-up]": [[10.6, 48.6, 1, "66% Cl 3p, 34% Rh 4d"], [10.8, 66.3, 1, "38% Cl 3p, 36% Rh 4d"], [10.9, 47.7, 1, "68% Cl 3p, 32% Rh 4d"], [10.9, 56.7, 1, "56% Rh 4d, 28% Cl 3p"], [11.1, 55.2, 1, "53% Rh 4d, 32% Cl 3p"], [12.0, 26.8, 2, "94% Cl 3p"], [12.4, 25.5, 1, "90% Cl 3p"], [12.7, 28.3, 2, "86% Cl 3p"], [13.0, 40.5, 2, "62% Cl 3p, 29% O 2p"], [13.3, 41.2, 1, "60% Cl 3p, 35% O 2p"], [13.6, 53.8, 2, "67% Rh 4d, 33% Cl 3p"], [14.5, 43.2, 2, "54% Cl 3p, 38% Rh 4d"], [14.8, 60.1, 1, "49% O 2p, 46% Rh 4d"], [16.3, 56.4, 2, "44% Rh 4d, 36% O 2p"], [16.5, 68.1, 2, "50% O 2p, 41% Rh 4d"], [16.8, 71.4, 1, "50% O 2p, 36% Rh 4d"], [25.3, 16.5, 4, "92% Cl 3s"], [30.0, 84.6, 1, "83% O 2s"], [31.1, 86.2, 1, "84% O 2s"], [59.6, 65.9, 2, "100% Rh 4p", "DFT's"], [61.0, 65.4, 3, "98% Rh 4p", "DFT's"], [62.5, 64.9, 1, "97% Rh 4p", "DFT's"], [94.2, 44.0, 2, "98% Rh 4s", "DFT's"], [526.5, 793.9, 2, "100% O 1s", "DFT's"]], "BEB_cross_section_Å²": {"12 eV": 0.226, "15 eV": 1.66, "20 eV": 4.64, "30 eV": 8.71, "50 eV": 12.2, "70 eV": 13.0, "100 eV": 12.9, "200 eV": 10.5, "500 eV": 6.3, "1000 eV": 3.85}, "its_peak": {"eV": 78, "Å²": 13.1}, "BEB_rate_coefficient_for_Maxwellian_electrons_m³_per_s": {"kT = 2 eV": 2.3e-16, "kT = 3 eV": 2.2e-15, "kT = 5 eV": 1.6e-14, "kT = 10 eV": 8.7e-14}, "agreement": "Its first level, at 10.57 eV, is 1% below ωB97M-V's vertical ionisation energy without its spin–orbit shift. Its peak is 19% above that on Hartree–Fock's levels, and its rate at kT = 3 eV is 52% above theirs."}, "in_ωB97M-V": {"dipole_moment_D": 0.7, "mean_polarisability_Å³": 10.4}, "atoms_in_ωB97X-D3(BJ)_Å": "Rh 0.000 0.000 0.000; O -0.970 -0.865 -0.967; Cl -0.569 0.669 1.997; Cl 2.024 0.605 -0.545", "run_times": ["ωB97X-D3(BJ) relaxations of a neutral species, with its vibrations, and its single points in four functionals and with spin–orbit coupling, and its ions at that structure, its Hartree–Fock orbitals and its dipole in small fields, in PySCF (4 atoms): 1,482 s on 4 vCPUs (AMD EPYC).", "ωB97X-D3(BJ) single points of a neutral and its cation, with the neutral's Hartree–Fock orbitals and G0W0 levels, in PySCF (4 atoms): 43 s on 4 vCPUs (AMD EPYC)."]}